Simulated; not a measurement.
{"formula": "K2CeYTe4", "space_group": "P2/m", "property": "electric field gradients and quadrupole couplings", "method": {"name": "r²SCAN+rVV10", "program": "dft", "known_error": "In our tests on 74 crystals, none a known magnet or with a U, 83 quadrupole couplings lay typically 10% from the measured ones, but small ones can be far off, and in four salts with nearly degenerate d orbitals Fe's Mössbauer splittings were mostly 1.6 to 3 times too large."}, "notes": ["The gradients are for atoms at rest. Vzz is the tensor's principal value of largest size. A coupling is the size of eQVzz/h, for the isotope's tabulated quadrupole moment Q (Stone, IAEA, INDC(NDS)-0833, 2021). A site's number counts its element's sites in the structure's order.", "Spin–orbit coupling is left out, which can move the gradients at and beside Ce and Te. In our tests it moved some heavy elements' by next to nothing, and Bi's in Bi₂Se₃ by over half.", "The gradients are those of the magnetic state, whose order, uneven filling of the orbitals or slight distortion can give a site a gradient or an asymmetry that the structure's symmetry forbids. Where it makes a site's atoms differ, the largest is given. An NQR line leaves out the hyperfine field of that order, which would split it.", "The remaining notes are on the crystal's structure and ground state.", "r²SCAN leaves the 4f electron of trivalent Ce at the Fermi level, which can make an insulator a metal. A partly filled 4f shell has several states in r²SCAN, and a calculation can end in one that is up to 0.1 eV per atom above the lowest.", "r²SCAN+rVV10 can choose the wrong magnetic order, or give one to a crystal that really has none."], "caution": "The crystal's structure or ground state is in some doubt; see the notes after the results.", "structure": {"cell": {"a": 7.893, "b": 4.553, "c": 8.507, "beta": 107.97}, "sites": [["K", "1a", 0, 0, 0], ["K", "1e", 0.5, 0.5, 0], ["Ce", "1f", 0, 0.5, 0.5], ["Y", "1g", 0.5, 0, 0.5], ["Te", "2m", 0.2472, 0, 0.717], ["Te", "2n", 0.27, 0.5, 0.2868]], "relaxed_in": "r²SCAN+rVV10", "starting_structure": "a calculated one from the Alexandria database"}, "values": {"sites": {"K1": {"Vzz_1e21_V_per_m2": -0.7, "asymmetry": 0.06, "Vzz_axis": "at 48° to its shortest bond (to Te)", "isotope": "39K", "quadrupole_coupling_size_MHz": 1.02, "highest_NQR_line_MHz": 0.512}, "K2": {"Vzz_1e21_V_per_m2": -0.82, "asymmetry": 0.08, "Vzz_axis": "at 47° to its shortest bond (to Te)", "isotope": "39K", "quadrupole_coupling_size_MHz": 1.2, "highest_NQR_line_MHz": 0.602}, "Ce": {"Vzz_1e21_V_per_m2": null}, "Y": {"Vzz_1e21_V_per_m2": 0.52, "asymmetry": 0.36}, "Te1": {"Vzz_1e21_V_per_m2": 4.32, "asymmetry": 0.34}, "Te2": {"Vzz_1e21_V_per_m2": -4.45, "asymmetry": 0.47}}}, "ground_state": {"method": "r²SCAN+rVV10", "program": "dft", "energy_above_hull_meV_per_atom": 4, "magnetic_order": "antiferromagnetic", "kind_of_order_is_decided_in_this_method": false}, "notes_on_the_results": {"notes": ["In 10²¹ V/m², Vzz comes out as +1.29 (asymmetry 0.36) at Ce. That isn't given as a value, since the f shell may be partly filled, and this calculation can't be relied on for which of its orbitals are filled.", "The remaining notes are on the crystal's structure and ground state.", "The magnetic order is undecided, since the lowest states are too close to rank with confidence.", "Beside the open 4f shell of trivalent Ce, the gap in r²SCAN+rVV10 usually opens at the 4f levels, and one of this size was typically a third of HSE06's in our tests."]}, "run_times": {"this_property": ["r²SCAN+rVV10 single point with electric field gradients (16 atoms, 72 k-points, spin-polarised): 1.9 min on 16 vCPUs (Intel Xeon)."]}}